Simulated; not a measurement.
{"formula": "Rb6OSI2", "space_group": "Fm-3m", "property": "band gap", "method": {"name": "HSE06, without phonons or spin–orbit coupling, but for the values that name the coupling", "program": "dft", "known_error": "In our tests on 150 semiconductors to which it gave 1 to 4 eV, HSE06 missed the measured gap by 0.3 eV on average, and was up to about 1 eV too narrow in ionic ones."}, "notes": ["The change that spin–orbit coupling makes to the gap is from HSE06 made self-consistent with it."], "structure": {"cell": {"a": 11.697}, "sites": [["Rb", "24e", 0.2329, 0, 0], ["O", "4a", 0, 0, 0], ["S", "4b", 0.5, 0.5, 0.5], ["I", "8c", 0.25, 0.25, 0.25]], "relaxed_in": "r²SCAN+rVV10", "starting_structure": "a calculated one from the Alexandria database"}, "values": {"band_gap_eV": 1.96, "gap_type": "direct", "valence_top_at": "Γ", "conduction_bottom_at": "Γ", "least_direct_gap_eV": 1.96, "band_gap_with_spin_orbit_eV": 1.95, "least_direct_gap_with_spin_orbit_eV": 1.95}, "ground_state": {"method": "r²SCAN+rVV10", "program": "dft", "energy_above_hull_meV_per_atom": 61, "band_gap_eV": 1.22, "band_gap_with_spin_orbit_eV": 1.22, "magnetic_order": "none"}, "run_times": {"this_property": ["HSE06 single point, 2 runs (10 atoms): 4 s (2×2×2 k-mesh) and 22 s (4×4×4 k-mesh) on 16 vCPUs.", "HSE06+SOC single point (10 atoms, 2×2×2 k-mesh): 37 s on 16 vCPUs (Intel Xeon).", "Together these used 17 vCPU-minutes."]}}